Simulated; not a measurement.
{"formula": "AgCoScF6", "space_group": "P-31c", "property": "band gap and magnetic moments under pressure", "method": {"name": "r²SCAN+U (U = 2.3 eV on Co), from cells of slightly less and more volume with the shape and atoms relaxed, at 0 K", "program": "dft", "known_error": "In our tests of r²SCAN on nine mostly stiff crystals without moments, the gap's dE/d ln V was on average 1.0 eV from the measured one and its dE/dP 7 meV per GPa, though a soft crystal's error per GPa can be many times that, and those tests say nothing of a magnet's slopes."}, "notes": ["The remaining notes are on the crystal's structure and ground state.", "In our tests on five chlorides and bromides, the gap in r²SCAN with a U was up to 1.5 eV too narrow. We have tested no fluoride, whose gap may be several eV too narrow.", "r²SCAN+U can choose the wrong magnetic order, or give one to a crystal that really has none."], "caution": "The crystal's structure or ground state is in some doubt; see the notes after the results.", "values": {"gap_slope_with_pressure_meV_per_GPa": -47.9, "gap_slope_with_log_volume_eV": 2.05, "least_direct_gap_slope_with_log_volume_eV": 2.05, "log_moment_slope_with_log_volume": 0.0, "hydrostatic_bulk_modulus_GPa": 42.8}, "structure": {"cell": {"a": 5.462, "c": 10.009}, "sites": [["Ag", "2b", 0, 0, 0], ["Co", "2c", "1/3", "2/3", 0.25], ["Sc", "2d", "2/3", "1/3", 0.25], ["F", "12i", 0.0033, 0.3685, 0.6434]], "relaxed_in": "r²SCAN+U (U = 2.3 eV on Co)", "starting_structure": "a calculated one from the Alexandria database"}, "ground_state": {"method": "r²SCAN+U", "program": "dft", "energy_above_hull_meV_per_atom": 54, "band_gap_eV": 3.27, "magnetic_order": "ferromagnetic", "kind_of_order_is_decided_in_this_method": false}, "notes_on_the_results": {"notes": ["With 2% less and more volume (steps of 0.02 in ln V), and the shape and atoms relaxed, in the same magnetic order, the pressure changes by +0.89 and −0.82 GPa, which is a bulk modulus of 42.8 GPa. Each 1% of volume changes a by 0.03% and c by 0.93%.", "The r²SCAN+U gap changes by −41 meV when squeezed and by +41 meV when stretched, so dE/d ln V is 2.05 eV and dE/dP is −47.9 meV per GPa.", "The least direct gap changes by −40 meV when squeezed and by +42 meV when stretched, so its dE/d ln V is 2.05 eV and its dE/dP is −47.9 meV per GPa.", "The integral of the spin density's size, which is 0.34 μB per atom, changes by 0.00% when squeezed and by 0.00% when stretched, so d ln m/d ln V is 0.00. The net moment doesn't change.", "The remaining notes are on the crystal's structure and ground state.", "The magnetic order is undecided, since the lowest states are too close to rank with confidence.", "The gap depends on the order: in r²SCAN+U and on the same k-points, another state, with opposed spins and no net moment, has a gap that is 0.09 eV wider."]}, "run_times": {"this_property": ["r²SCAN+U relaxation in a fixed cell, 5 runs (18 atoms, 196 k-points, spin-polarised): from 13 s (1 step) to 28 s (4 steps) on 16 vCPUs (AMD EPYC), summing to 95 s.", "r²SCAN+U single point with band energies, 3 runs (18 atoms, 196 k-points, bands at 31 k-points, spin-polarised): 14 to 15 s each on 16 vCPUs (AMD EPYC), summing to 43 s.", "Together these used 37 vCPU-minutes."]}}